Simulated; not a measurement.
{"formula": "ScHfAu4", "space_group": "C2/m", "property": "relaxed structure and formation energy", "method": {"name": "r²SCAN", "program": "our DFT code", "known_error": "On alloys and other crystals with few anions or none in our tests, it missed measured formation enthalpies by 0.05 eV per atom and volumes by 1.5% on average. Its competing phases and elements may have used any of our builds. Put on one zero, their energies agreed within 0.13 meV per atom in nine of ten, but about one magnetic run in fifty ended in another state."}, "notes": ["A learned potential took the relaxation's first steps, and DFT finished it. No distortion of lower symmetry was looked for, except any that an order of spins or orbitals brings, so the crystal may be unstable against one.", "The values with spin–orbit coupling rest on a further run, with no atom moved. All the others leave it out. In our tests on six compounds, our DFT code and VASP differed by 0.01 eV per atom on average in the coupling's effect on the formation energy.", "The hull is built from a list of measured and predicted phases of these elements, in the same method. Most of those were relaxed by a learned potential and then loosely by DFT, which in a few left the potential's cell as it was.", "In our tests the cohesive energies of 22 transition metals missed by 0.4 eV per atom on average, and a compound carries its elements' errors in proportion.", "The states at the Fermi level are averaged over about 0.1 eV.", "A label such as Au1 counts that element's sites, in the structure's order.", "The formation energy is relative to hcp Sc (ferromagnetic in r²SCAN, unlike the real metal; the moments lower that metal by about 40 meV per Sc atom), hcp Hf and fcc Au."], "caution": "Some of these results are doubtful; see the notes after them.", "structure": {"cell": {"a": 9.409, "b": 3.543, "c": 7.118, "beta": 112.26}, "sites": [["Sc", "2a", 0, 0, 0], ["Hf", "2c", 0, 0, 0.5], ["Au", "4i", 0.334, 0, 0.1697], ["Au", "4i", 0.3355, 0, 0.6653]], "relaxed_in": "r²SCAN", "before_relaxation": {"source": "a guess, made by putting other elements into another crystal's structure, and relaxing or resizing it with learned potentials", "space_group": "C2/m", "cell": {"a": 9.39, "b": 3.548, "c": 7.188, "beta": 112.62}, "sites": [["Sc", "2a", 0, 0, 0], ["Hf", "2c", 0, 0, 0.5], ["Au", "4i", 0.334, 0, 0.1691], ["Au", "4i", 0.3347, 0, 0.6657]]}}, "values": {"formation_energy_eV_per_atom": -0.765, "energy_above_hull_meV_per_atom": 0, "cohesive_energy_eV_per_atom": 4.78, "band_gap_eV": 0.0, "states_at_fermi_level_per_eV_per_atom": 0.18, "unenhanced_sommerfeld_coefficient_mJ_per_K2_per_mol_of_atoms": 0.42, "density_g_per_cm3": 15.29, "volume_Å3_per_atom": 18.3, "magnetic_order": "none", "formation_energy_with_spin_orbit_eV_per_atom": -0.797, "band_gap_with_spin_orbit_eV": 0.0, "states_at_fermi_level_with_spin_orbit_per_eV_per_atom": 0.18, "dimensions_of_bonding": 3, "is_polar": false, "nearest_neighbours_Å": {"Au–Au": 2.88, "Hf–Au": 2.88, "Sc–Au": 2.9}, "neighbours": {"Sc": "10 Au (4 at 2.90 and 6 at 2.91 Å), 2 Sc at 3.54 Å and 2 Hf at 3.56 Å", "Hf": "10 Au (4 at 2.88, 4 at 2.89 and 2 at 2.92 Å), 2 Hf at 3.54 Å and 2 Sc at 3.56 Å", "Au1": "5 Au (1 at 2.88, 2 at 2.91 and 2 at 2.93 Å), 2 Hf at 2.89 Å and 3 Sc at 2.91 Å", "Au2": "5 Au (1 at 2.88, 2 at 2.90 and 2 at 2.91 Å), 3 Hf (2 at 2.88 and 1 at 2.92 Å) and 2 Sc at 2.90 Å"}, "lowest_mixture_of_other_formulas": [{"formula": "HfAu2", "space_group": "I4/mmm", "share_of_atoms": 0.5, "formation_energy_eV_per_atom": -0.596, "structure_is_from": "the Materials Project"}, {"formula": "ScAu2", "space_group": "I4/mmm", "share_of_atoms": 0.5, "formation_energy_eV_per_atom": -0.874, "structure_is_from": "the Materials Project"}], "energy_above_that_mixture_meV_per_atom": -31}, "notes_on_the_results": {"notes": ["Learned potentials relaxed some other structures of this formula and put them higher, and DFT didn't calculate them, so one may still be lower. The nearest is in space group P4/mmm, and is estimated to lie about 10 meV per atom higher.", "The relaxed crystal is itself among the listed phases, one built by analogy with a form of MgHfAu₄.", "No lower state came from starting with parallel or opposed spins."]}, "run_times": {"relaxation_and_ground_state": ["The learned potential PET-MAD, first guess at the structure, which DFT may not use (6 atoms): 14 s on 4 vCPUs (AMD EPYC).", "Our DFT code, r²SCAN single point, 6 runs (6 atoms): from 10 s (288 k-points, light settings) to 23 s (864 k-points) on 4 vCPUs (AMD EPYC), summing to 98 s.", "Our DFT code, r²SCAN single point, 4 runs (12 atoms, 144 k-points, spin-polarised, light settings): 9 to 15 s each on 16 vCPUs (AMD EPYC), summing to 47 s.", "Our DFT code, r²SCAN relaxation (6 atoms, 432 k-points, 5 steps): 11 s on 16 vCPUs (AMD EPYC).", "Our DFT code, r²SCAN single point with band energies (6 atoms, 480 k-points, bands at 516 k-points): 12 s on 16 vCPUs (AMD EPYC).", "Our DFT code, r²SCAN single point with density of states (6 atoms, 192 k-points, 1,536-point k-mesh for the density of states): 12 s on 16 vCPUs (AMD EPYC).", "Our DFT code, r²SCAN+SOC single point with density of states (6 atoms, 192 k-points, 1,536-point k-mesh for the density of states): 31 s on 16 vCPUs (AMD EPYC).", "Together these used 38 vCPU-minutes."]}}